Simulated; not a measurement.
{"formula": "CaTbCuSe3", "space_group": "Cmcm", "property": "band gap", "method": {"name": "HSE06, without phonons or spin–orbit coupling", "program": "our DFT code", "known_error": "In our tests on 80 compounds of Cu or Ag, HSE06 missed the measured gap by 0.35 eV on average, and was usually too narrow."}, "notes": ["HSE06's band edges were sought on its k-mesh, at points where the ground state's bands lie at or near their edges, and where its own levels pointed to a narrower gap. So a place that symmetry doesn't fix is usually taken from those bands, and is only rough.", "Real 4f levels can lie within the gap, and absorb light below it.", "Coordinates of k are in the reciprocal axes of the conventional cell.", "The remaining notes are on the crystal's structure and ground state.", "Tb is calculated as trivalent, with its 4f electrons held in the core, so their moment and levels are left out. Its PAW file is pslibrary's, regenerated with an added f projector that was set by agreement with VASP."], "values": {"band_gap_eV": 1.77, "gap_type": "indirect", "valence_top_at": "Γ", "conduction_bottom_at": "zone-boundary point k = (0, 1, 0)", "least_direct_gap_eV": 2.07, "least_direct_gap_at": "near k = (0, 0.67, 0)"}, "structure": {"cell": {"a": 3.997, "b": 13.182, "c": 10.644}, "sites": [["Ca", "4c", 0, 0.2434, 0.25], ["Tb", "4a", 0, 0, 0], ["Cu", "4c", 0, 0.5243, 0.25], ["Se", "4c", 0, 0.9125, 0.25], ["Se", "8f", 0, 0.3577, 0.5742]], "relaxed_in": "r²SCAN", "starting_structure": "a calculated one from the Alexandria database"}, "ground_state": {"method": "r²SCAN", "program": "our DFT code", "energy_above_hull_meV_per_atom": 0, "band_gap_eV": 1.27, "magnetic_order_without_4f_moments": "none"}, "run_times": {"this_property": ["Our DFT code, HSE06 single point with band energies (12 atoms, 81 k-points, bands at 4 k-points): 5.2 min on 16 vCPUs (Intel Xeon)."]}}